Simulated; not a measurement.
{"formula": "Mg3SeS2", "space_group": "Immm", "property": "doping limits", "method": {"name": "r²SCAN supercells of the charged native defects, at one k-point, corrected for their size, and set against HSE06's band edges", "program": "VASP 6.6.1, with our DFT code for the band edges and the permittivity, and pydefect 0.10.1 for the correction", "known_error": "Where two crystals' limits differed by 0.75 eV or more, the one with the lower value had reached the higher measured carrier density in 26 of 26 p-type pairs, mostly against three oxides, and 36 of 47 n-type ones, and in wide gaps the limits can be too hopeful by 0.7 eV or more."}, "notes": ["The limits are from vacancies of Mg, Se and S; interstitial Mg, Se and S; the antisites S on Mg, Se on Mg, Mg on S and Mg on Se. Net charges are in brackets, with any spin. With its electrons paired, each is taken at its usual charges, or, if it has none, at growing charges of both signs, up to one that is too great for it, and beyond 4 only as far as its ions' full charges lead. Unpaired electrons are tried where one of those states has a level for them. A listed state needn't be the defect's stable one anywhere in the gap, and at a high charge may include carriers that the host traps beside it. The supercell has 54 atoms, and its images lie 11.2 Å apart. There, at one mean-value k-point, away from Γ, VASP relaxed 86 defect structures with PBEsol, and then, with r²SCAN, each defect's best at each charge that it held. A relaxation stops, often at its first step in the second functional, once it is predicted to gain under 4 meV more in the first or 8 meV in the second, and that gain is counted. One that runs out of steps may have up to 50 meV left. The size correction (after Kumagai and Oba) uses a static permittivity of 15.5 to 17.0 by axis.", "A limit is the Fermi level at which the first of these native defects costs nothing, and says nothing of whether a dopant dissolves or is shallow.", "The remaining notes are on the crystal's structure and ground state.", "The gap in r²SCAN is typically 20 to 30% too narrow, by our tests."], "caution": "Some of these results are doubtful; see the notes after them.", "structure": {"cell": {"a": 3.74, "b": 5.302, "c": 11.236}, "sites": [["Mg", "2a", 0, 0, 0], ["Mg", "4i", 0, 0, 0.3254], ["Se", "2d", 0.5, 0, 0.5], ["S", "4j", 0.5, 0, 0.1665]], "relaxed_in": "r²SCAN", "starting_structure": "a calculated one from the Alexandria database"}, "values": {"host_band_gap_eV": 3.22, "p_type_limit_above_valence_band_eV": -0.07, "n_type_limit_below_conduction_band_eV": -0.04, "growth_for_these_limits": "the best for each doping"}, "ground_state": {"method": "r²SCAN", "program": "our DFT code", "energy_above_hull_meV_per_atom": 15, "magnetic_order": "none"}, "notes_on_the_results": {"notes": ["Aligned by the mean electrostatic potential, HSE06's valence-band top lies 0.37 eV below r²SCAN's, and its conduction-band bottom 0.08 eV below r²SCAN's, whose gap is 2.93 eV with the supercell's settings. The chemical potentials are bounded by the crystal's competing phases, calculated in our DFT code with r²SCAN at 0 K. Any lower form of its own formula is ignored. These energies put the crystal 15 meV per atom above its competing phases of other formulas, which is within the functional's error, so it is taken as level with them, which narrows the chemical potentials' range or fixes them.", "p-type limit: −0.07 eV, counted from the valence-band top into the gap, and so inside the band. Only with the Fermi level there would the S vacancy (2+) cost nothing. In a gap this wide, the error in that edge leaves it open whether p-type doping is hindered. This is with chemical potentials, counted from the elements at 0 K, of −2.91 eV for Mg, −0.03 eV for Se and −0.44 eV for S, in equilibrium with solid MgS from the Materials Project, solid MgSe from the Materials Project and solid MgSe₂ from the Materials Project.", "In that growth, with the Fermi level at the valence-band top, the formation energies, in the order in which the donors would pin it, are 0.13 eV for the S vacancy (2+), 0.21 eV for the Se vacancy (2+), 0.26 eV for Se on Mg (2+), 1.37 eV for interstitial Mg (2+), 2.82 eV for Mg on S (4+), 1.46 eV for S on Mg (2+), 3.10 eV for Mg on Se (4+), 3.47 eV for Mg on S (3+, spin 1/2), 3.68 eV for Mg on Se (3+, spin 1/2), 1.28 eV for Se on Mg (+, spin 1/2), 2.02 eV for the S vacancy (+, spin 1/2), 2.06 eV for the Se vacancy (+, spin 1/2), 2.17 eV for S on Mg (+, spin 1/2), 4.50 eV for Mg on S (2+), 4.83 eV for Mg on Se (2+), 4.27 eV for interstitial Mg (+, spin 1/2), 7.09 eV for Mg on S (+, spin 1/2) and 7.19 eV for Mg on Se (+, spin 1/2). Around the S vacancy (2+), its 6 nearest Mg (at first 2.59 to 2.65 Å away) move about 0.3 Å outwards.", "n-type limit: −0.04 eV, counted from the conduction-band bottom into the gap, and so inside the band. Only with the Fermi level there would the Mg vacancy (2−) cost nothing. In a gap this wide, the error in that edge leaves it open whether n-type doping is hindered. This is with chemical potentials, counted from the elements at 0 K, of 0.00 eV for Mg, −2.95 eV for Se and −3.35 eV for S, in equilibrium with elemental Mg, solid MgS from the Materials Project and solid MgSe from the Materials Project.", "In that growth, with the Fermi level at the conduction-band bottom, the formation energies, in the order in which the acceptors would pin it, are 0.09 eV for the Mg vacancy (2−), 2.74 eV for the Se vacancy (2−), 2.84 eV for the S vacancy (2−), 6.56 eV for S on Mg (4−), 6.98 eV for Se on Mg (4−), 7.38 eV for Mg on S (4−), 7.51 eV for Mg on Se (4−), 1.94 eV for the Se vacancy (−, spin 1/2), 1.99 eV for the S vacancy (−, spin 1/2), 6.10 eV for Mg on Se (3−, spin 1/2), 6.21 eV for Mg on S (3−, spin 1/2), 6.33 eV for S on Mg (3−, spin 1/2), 5.12 eV for S on Mg (2−), 5.13 eV for Mg on S (2−), 5.13 eV for Mg on Se (2−), 5.18 eV for Se on Mg (2−), 6.52 eV for interstitial S (2−), 7.34 eV for interstitial Se (2−), 4.29 eV for Mg on Se (−, spin 1/2), 4.43 eV for Mg on S (−, spin 1/2), 6.21 eV for interstitial S (−, spin 1/2), 6.59 eV for Se on Mg (−, spin 1/2), 6.81 eV for interstitial Se (−, spin 1/2) and 6.82 eV for S on Mg (−, spin 1/2). Where a defect costs more at a greater charge, by these energies it never takes that charge with the Fermi level in the gap. Around the Mg vacancy (2−), its 2 nearest Se (at first 2.65 Å away) move by under 0.05 Å on average, and its 4 nearest S (at first 2.65 Å away) move about 0.1 Å outwards.", "HSE06 often falls short in a gap this wide. DD-RSH-CAM, a hybrid whose exact exchange follows the crystal's screening in r²SCAN, puts the band edges 3.8 eV apart, by our DFT code and without spin–orbit coupling. With its edges in place of HSE06's, the same defects would give a p-type limit of 0.24 eV and an n-type limit of 0.20 eV. In our tests on four oxides and nitrides, published n-type limits lay within about 0.2 eV of DD-RSH-CAM's, and three p-type ones between the two hybrids'.", "S on Mg (4+), S on Mg (3+), Se on Mg (4+) and Se on Mg (3+) are left out, since each doesn't hold that charge here, and takes electrons from the valence band or from distant atoms. Se on Mg (3−) is left out, since it doesn't hold that charge here, and gives electrons to the conduction band or to distant atoms. Whether a defect holds a charge was tested only in PBEsol or r²SCAN, so a state that is left out might be held with the Fermi level between r²SCAN's band edge and HSE06's. The p-type limit lies beyond r²SCAN's own band edge, so such a state could pin the Fermi level sooner."]}, "run_times": {"this_property": ["Our DFT code, r²SCAN single point (6 atoms, 72 k-points): 7 s on 4 vCPUs (AMD EPYC).", "Our DFT code, HSE06 single point with band energies (6 atoms, 72 k-points, bands at 1 k-point): 22 s on 16 vCPUs (AMD EPYC).", "Our DFT code, r²SCAN single point with band energies (6 atoms, 243 k-points, bands at 4 k-points): 10 s on 4 vCPUs (AMD EPYC).", "Our DFT code, r²SCAN DFPT Γ-point phonons, permittivity and Born charges with their ground state (6 atoms, 135 k-points, further k-points of its own for the field's response): 13 s on 16 vCPUs (AMD EPYC).", "pydefect, finite-size charge corrections, 128 runs: 2 to 3 s each on 4 vCPUs, summing to 4.5 min.", "Our DFT code, r²SCAN DFPT permittivity and Born charges with their ground state (6 atoms, 135 k-points, further k-points of its own for the field's response): 29 s on 4 vCPUs (AMD EPYC).", "Our DFT code, RPA@r²SCAN dielectric matrix at one q-point with its ground state (6 atoms, 9 k-points, 1,000 empty bands, 150 eV screening cutoff): 12 s on 16 vCPUs (AMD EPYC).", "Our DFT code, DD-RSH-CAM single point (6 atoms, 72 k-points): 19 s on 16 vCPUs (AMD EPYC).", "Our DFT code, DD-RSH-CAM's screened stand-in single point with band energies (6 atoms, 72 k-points, bands at 1 k-point): 22 s on 16 vCPUs (AMD EPYC).", "Its runs, timed or not, include those on the perfect crystal, and any on an element, but not those behind its hull of competing phases."]}}